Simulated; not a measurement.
{"formula": "LaRhPd2Al4", "space_group": "R-3m", "property": "electric field gradients and quadrupole couplings", "method": {"name": "r²SCAN", "program": "our DFT code", "known_error": "In our tests on 74 crystals, 83 quadrupole couplings of various elements lay typically 10% from the measured ones, and within 25% four times in five, though small ones can be far off."}, "notes": ["The gradients are for atoms at rest. Vzz is the tensor's principal value of largest size. A coupling is the size of eQVzz/h, for the isotope's tabulated quadrupole moment Q (Stone, IAEA, INDC(NDS)-0833, 2021). A site's number counts its element's sites in the structure's order.", "The gradient at Pd is what is left of large parts that cancel. In our repeats of gradients over 0.3 × 10²¹ V/m² that passed our other checks, our DFT code's and VASP's sizes differed by over a quarter at 3 of 36 sites of Pd and 12 of 55 of Pt."], "caution": "Some of these results are doubtful; see the notes after them.", "structure": {"cell": {"a": 4.239, "c": 27.795}, "sites": [["La", "3a", 0, 0, 0], ["Rh", "3b", 0, 0, 0.5], ["Pd", "6c", 0, 0, 0.2296], ["Al", "6c", 0, 0, 0.1352], ["Al", "6c", 0, 0, 0.4088]], "relaxed_in": "r²SCAN", "starting_structure": "a calculated one from the Alexandria database"}, "values": {"sites": {"La": {"Vzz_1e21_V_per_m2": 4.94, "asymmetry": 0.0, "isotope": "139La", "quadrupole_coupling_size_MHz": 24.6, "highest_NQR_line_MHz": 5.27}, "Rh": {"Vzz_1e21_V_per_m2": 0.97, "asymmetry": 0.0}, "Pd": {"Vzz_1e21_V_per_m2": -1.73, "asymmetry": 0.0, "isotope": "105Pd", "quadrupole_coupling_size_MHz": 27.6, "highest_NQR_line_MHz": 8.29}, "Al1": {"Vzz_1e21_V_per_m2": 1.98, "asymmetry": 0.0, "Vzz_axis": "along c (towards a neighbouring Pd)", "isotope": "27Al", "quadrupole_coupling_size_MHz": 7.01, "highest_NQR_line_MHz": 2.1}, "Al2": {"Vzz_1e21_V_per_m2": -1.92, "asymmetry": 0.0, "Vzz_axis": "along c (towards a neighbouring Rh)", "isotope": "27Al", "quadrupole_coupling_size_MHz": 6.79, "highest_NQR_line_MHz": 2.04}}}, "ground_state": {"method": "r²SCAN", "program": "our DFT code", "energy_above_hull_meV_per_atom": 89, "magnetic_order": "none"}, "notes_on_the_results": {"notes": ["By Löwdin's projections, Al1's p orbital along the axis of Vzz holds 0.66 electrons, and the two across it 0.76 each on average; Al2's p orbital along the axis of Vzz holds 0.83 electrons, and the two across it 0.72 each on average. These counts move charge from anions to cations, so they compare only between sites with like neighbours, and to about 0.03 electron. In our tests an imbalance of under 0.2 electron followed the gradient poorly.", "At La, Rh and Pd, a coarser mesh of k-points may change the gradient by up to a quarter, or by 0.04 × 10²¹ V/m² where it is small."]}, "run_times": {"this_property": ["Our DFT code, r²SCAN single point with electric field gradients (8 atoms, 3,267 k-points): 15 s on 16 vCPUs (AMD EPYC).", "Our DFT code, r²SCAN single point with electric field gradients (8 atoms, 1,350 k-points): 17 s on 4 vCPUs (AMD EPYC).", "Our DFT code, r²SCAN single point (8 atoms, 722 k-points): 18 s on 4 vCPUs (AMD EPYC).", "Together these used 6.3 vCPU-minutes."]}}